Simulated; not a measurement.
{"formula": "Y3CuZn", "space_group": "Cmcm", "property": "altermagnetism and spin splitting", "method": {"name": "r²SCAN", "program": "dft", "known_error": "Its classing of a given order agreed with a second analysis for all 137 antiferromagnets in our tests, so it is as sure as the calculated order and structure."}, "caution": "The crystal's structure or ground state is in some doubt; see the notes after the results.", "structure": {"cell": {"a": 4.996, "b": 19.289, "c": 5.003}, "sites": [["Y", "4c", 0, 0.0688, 0.25], ["Y", "4c", 0, 0.2481, 0.25], ["Y", "4c", 0, 0.4278, 0.25], ["Cu", "4c", 0, 0.6609, 0.25], ["Zn", "4c", 0, 0.8416, 0.25]], "relaxed_in": "r²SCAN", "starting_structure": "a calculated one from the Alexandria database"}, "values": {"is_altermagnet": false, "largest_spin_moment_within_a_sphere_μB": 0.2}, "ground_state": {"method": "r²SCAN", "program": "dft", "energy_above_hull_meV_per_atom": 38, "magnetic_order": "antiferromagnetic"}, "notes_on_the_results": {"notes": ["In the calculated order, spins are parallel out to 3.65 Å, and opposed in half of the Y1–Y1 pairs at 5.00 Å and in all at 6.18 Å. An element's sites are numbered as they come in the structure. The real crystal's pattern can be another.", "It isn't an altermagnet, since a translation takes one spin's atoms to the other's, which makes the two spins' bands the same at every k-point. None of the orders that were searched is one.", "The remaining notes are on the crystal's structure and ground state.", "Only some starts reach its moments, and DFT often gives such a metal moments that the real one lacks, so this one's may not be real."]}}